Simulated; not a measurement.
{"formula": "Te3Se", "space_group": "P4/mmm", "property": "plasma frequency and Fermi velocity", "method": {"name": "r²SCAN+rVV10", "program": "The DFT code and BoltzTraP2 26.3.1", "known_error": "In our tests on 28 metals, its plasma frequencies missed the measured ones by 13% in the median and were mostly too high, most of all in the magnets Fe and FeSn, at 1.7 and 2.6 times the measured."}, "notes": ["BoltzTraP2 interpolated the bands from 432 irreducible k-points. The sums over the Fermi surface are at 300 K, without spin–orbit coupling. The plasma frequency is Drude's, unscreened. All electrons are taken to have one mean free path λ, which isn't calculated. Correlations that make electrons heavier are left out."], "structure": {"cell": {"a": 4.363, "c": 6.178}, "sites": [["Te", "1a", 0, 0, 0], ["Te", "1b", 0, 0, 0.5], ["Te", "1c", 0.5, 0.5, 0], ["Se", "1d", 0.5, 0.5, 0.5]], "relaxed_in": "r²SCAN+rVV10", "starting_structure": "a calculated one from the Alexandria database"}, "values": {"plasma_frequency_eV": 10.17, "rms_fermi_velocity_1e5_m_per_s": 14.7, "resistivity_times_mean_free_path_1e-16_ohm_m2": 7.08, "lowest_plasma_frequency_eV": 9.97, "highest_plasma_frequency_eV": 10.27, "resistivity_times_mean_free_path_along_best_axis_1e-16_ohm_m2": 6.98, "resistivity_times_mean_free_path_along_worst_axis_1e-16_ohm_m2": 7.29}, "ground_state": {"method": "r²SCAN+rVV10", "program": "dft", "energy_above_hull_meV_per_atom": 128, "magnetic_order": "none"}, "notes_on_the_results": {"notes": ["The plasma frequency is 10.27 eV in the ab plane and 9.97 along c, with a root mean square of 10.17. On their own k-mesh, these sums have 0.54 states per eV and atom at the Fermi level.", "The resistivity times λ is 6.98 × 10⁻¹⁶ Ω m² in the ab plane and 7.29 along c, with a harmonic mean of 7.08."]}, "run_times": {"this_property": ["r²SCAN+rVV10 single point with band energies, 2 runs (4 atoms, 392 k-points): 11 s (bands at 75 k-points) and 11 s (bands at 168 k-points) on 4 vCPUs (Intel Xeon).", "r²SCAN+rVV10 single point with band energies, 3 runs (4 atoms, 392 k-points): from 5 s (bands at 320 k-points) to 7 s (bands at 432 k-points) on 16 vCPUs, summing to 18 s.", "BoltzTraP2, band interpolation and Boltzmann transport, 3 runs (4 atoms, 6 bands): from 12 s (75 irreducible k-points) to 13 s (168 irreducible k-points) on 4 vCPUs (Intel Xeon), summing to 37 s.", "Together these used 8.7 vCPU-minutes."]}}